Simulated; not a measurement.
{"material": "α-FeSi₂ on CdZnTe₂(001)", "family": "semiconductors under one contact", "design": {"semiconductor": "CdZnTe2", "face": "(001)", "contact": "alpha-FeSi2"}, "name": "α-FeSi₂ on CdZnTe₂(001)", "semiconductor": "CdZnTe2", "semiconductor_face": "(001)", "contact": "alpha-FeSi2", "contact_structure": "tetragonal", "contact_space_group": "P4/mmm", "spin": "none, so any magnetic order is left out", "terminating_element": null, "segregated_element": null, "method": "Periodic cells of alternating semiconductor and contact, each with two interfaces and its own orientation of the contact, which takes the strain. The learned potential PET-MAD chose each cell's endings and arrangement. Our DFT code then relaxed all but the semiconductor's middle in r²SCAN (PAW, 480 eV). A barrier joins r²SCAN's Fermi level to the bulk's HSE06 band edges through the electrostatic potential in that middle, with spin–orbit coupling in the valence edge. It and the interface energy are means of the cell's two interfaces. The interface energy is against the bulk semiconductor and the strained contact, whose strain energy is the learned potential's, at the chemical potentials given, which are in the middle of any range that is left free, and against the pure element for any added atoms. That with no reservoir has each cell at the potentials that favour it least, of those that the two crystals allow with the difference between the two mixed elements held as given. A relaxation has settled once its forces are under 0.12 eV/Å and the next step promises under 0.03 eV, or once they are under 0.35 eV/Å and two steps have gained under 0.03 eV.", "check_against_measurements": {"summary": "The calculated electron barriers were compared with 84 published values, for cleanly laid metals and a few silicides on 16 semiconductors, and their difference between two semiconductors under one contact was 0.42 eV off (root mean square), or 0.38 eV without two partly finished cases. Diamond, SiC, GaN and ZnO were then set aside, as their barriers had been 0.6 to 1.2 eV off in separate checks of changing the contact, and on the other eleven it was 0.30 eV off, against 0.58 eV for predicting none, with barriers that were 0.16 eV too low on average, and nearly 0.4 eV on ZnS, ZnTe and CdTe. The difference between two contacts on one III–V crystal was worse than predicting none, and so was that between two nitrides or other such compounds on Si or Ge. On Ge, counting a later comparison, six of the seven contacts that were calculated under 0.35 eV measure 0.49 to 0.60. The ordered alloys, InAs, GaSb, AlSb, AlP, BP, BAs, BeTe, CdSe, the polar faces of CdS, compound contacts on any of these but Si and Ge, hole barriers, interface energies and the effect of changing the face are unchecked.", "properties": {"electron barrier": {"bar": "missed, with an error in a change of 0.42 eV, against a bar of 0.40 and 1.50 for predicting no change, once two partly finished cases are counted", "least_change_taken_as_resolved": "0.45 eV"}}, "failed": {"a barrier's change between two contacts on one III–V crystal": "an error in a change of 0.22 eV, against a bar of 0.40 and 0.17 for predicting no change", "a barrier's change between two nitrides or other such compounds on Si or Ge": "an error in a change of 0.36 eV, against a bar of 0.40 and 0.26 for predicting no change"}}, "notes": ["every interface is clean and at 0 K; the search lets the outer 3 to 4 Å of each crystal mix, which for a reactive metal can take up most or all of the contact, as that may be only 11 Å thick", "the search is short and can miss the lowest arrangement, and the barriers have no image lowering or band bending", "the k-mesh is shifted to leave out the zone's centre, so states at a band's very edge aren't sampled; a negative barrier means that the Fermi level lies in the band, and its size is rough", "VASP supplied the band edges' small steps from the k-mesh to the true extrema, and the spin–orbit shift", "the two mixed elements' chemical potentials differ as the energies of formation of CdTe and ZnTe do, or as nearly as the contact allows", "CdZnTe₂ is an ordered crystal, which stands for the alloy with equal parts", "a parent compound's calculated gap is 0.2 to 0.4 eV too narrow, so this crystal's is probably narrower than the real alloy's"], "caution": "Some of these results are doubtful; see the notes after them.", "electron_barrier_eV": 1.0, "hole_barrier_eV": 0.48, "hse06_band_gap_eV": 1.48, "interface_energy_J_per_m2": 1.68, "interface_energy_with_no_reservoir_J_per_m2": 2.08, "values_are": "means over the cells", "cells_without_a_result": 0, "barrier_standard_error_eV": 0.12, "barrier_standard_error_is": "from the difference between a cell's two interfaces", "chemical_potentials_against_the_elements_eV": {"Cd": -0.56, "Zn": -0.56, "Te": -0.56, "Fe": -0.32, "Si": -0.16}, "cells": [{"contact_face": "(001)", "contact_strains_percent": [3.2, 3.2], "area_angstrom2": 99.8, "formula": "Cd20Fe52Si79Te46Zn19", "electron_barrier_eV": 1.12, "hole_barrier_eV": 0.35, "interface_energy_J_per_m2": 2.03, "rough_electron_barriers_at_the_semiconductors_upper_and_lower_faces_from_the_field_in_its_middle_eV": [1.36, 0.89], "depth_of_the_deepest_atom_whose_bonding_differs_from_the_bulks_angstrom": 3.5, "k_mesh": [4, 4, 1], "largest_force_eV_per_angstrom": 0.111, "relaxation_settled": true, "thickest_mixed_layer_angstrom": 0.0, "contact_atoms": 131, "contact_atoms_over_3.6_angstrom_from_the_semiconductors": 87, "structure_from_the_learned_potential": {"lattice_angstrom": [[4.468, 8.936, 0.0], [-8.936, 4.468, 0.0], [-1.106, -4.724, 43.41]], "species": ["Si", "Si", "Si", "Si", "Si", "Si", "Si", "Si", "Si", "Si", "Si", "Si", "Si", "Fe", "Fe", "Fe", "Fe", "Fe", "Fe", "Fe", "Fe", "Fe", "Fe", "Fe", "Fe", "Fe", "Si", "Te", "Te", "Te", "Te", "Te", "Cd", "Cd", "Cd", "Cd", "Cd", "Te", "Te", "Te", "Te", "Te", "Zn", "Zn", "Zn", "Zn", "Zn", "Te", "Te", "Te", "Te", "Te", "Cd", "Cd", "Cd", "Cd", "Cd", "Te", "Te", "Te", "Te", "Te", "Zn", "Zn", "Zn", "Zn", "Zn", "Te", "Te", "Te", "Te", "Te", "Cd", "Cd", "Cd", "Cd", "Cd", "Te", "Te", "Te", "Te", "Te", "Zn", "Zn", "Zn", "Zn", "Zn", "Te", "Te", "Te", "Te", "Te", "Cd", "Cd", "Cd", "Cd", "Cd", "Te", "Te", "Te", "Te", "Te", "Zn", "Zn", "Zn", "Zn", "Te", "Te", "Te", "Te", "Te", "Te", "Fe", "Fe", "Fe", "Fe", "Fe", "Fe", "Fe", "Fe", "Fe", "Fe", "Fe", "Fe", "Fe", "Si", "Si", "Si", "Si", "Si", "Si", "Si", "Si", "Si", "Si", "Si", "Si", "Si", "Si", "Si", "Si", "Si", "Si", "Si", "Si", "Si", "Si", "Si", "Si", "Si", "Si", "Fe", "Fe", "Fe", "Fe", "Fe", "Fe", "Fe", "Fe", "Fe", "Fe", "Fe", "Fe", "Fe", "Si", "Si", "Si", "Si", "Si", "Si", "Si", "Si", "Si", "Si", "Si", "Si", "Si", "Si", "Si", "Si", "Si", "Si", "Si", "Si", "Si", "Si", "Si", "Si", "Si", "Si", "Fe", "Fe", "Fe", "Fe", "Fe", "Fe", "Fe", "Fe", "Fe", "Fe", "Fe", "Fe", "Fe", "Si", "Si", "Si", "Si", "Si", "Si", "Si", "Si", "Si", "Si", "Si", "Si", "Si"], "cartesian_positions_angstrom": [[-4.915, 3.982, -15.617], [-1.461, 9.125, -15.53], [2.359, 8.11, -15.524], [0.243, 0.57, -15.514], [-1.066, 2.974, -15.506], [1.269, 4.302, -15.491], [0.982, 10.492, -15.487], [-3.805, 7.777, -15.459], [-2.82, 11.513, -15.454], [-5.206, 10.16, -15.435], [-6.311, 6.404, -15.459], [-2.444, 5.405, -15.431], [-0.089, 6.726, -15.407], [-3.031, 3.469, -14.409], [-4.406, 5.826, -14.405], [-6.777, 4.495, -14.355], [-0.897, 11.046, -14.343], [-5.769, 8.264, -14.334], [-3.288, 9.639, -14.265], [0.477, 8.649, -14.304], [1.82, 6.224, -14.294], [-4.741, 12.113, -14.266], [-1.938, 7.307, -14.229], [-1.572, 1.05, -14.19], [-0.546, 4.783, -14.16], [0.705, 2.44, -14.131], [2.227, 8.083, -12.945], [-4.885, 4.04, -12.676], [-1.324, 9.266, -12.584], [-1.53, 3.021, -12.575], [-8.395, 4.879, -12.542], [1.573, 4.369, -12.525], [-4.124, 7.398, -12.279], [-4.249, 10.622, -12.076], [-1.147, 6.229, -11.956], [2.121, 7.322, -10.471], [-2.172, 2.277, -9.608], [-4.528, 6.752, -9.51], [-4.338, 11.138, -9.29], [-0.329, 11.173, -9.331], [-0.269, 6.66, -9.278], [0.454, 2.243, -9.257], [-4.485, 4.55, -7.948], [-4.468, 8.82, -7.92], [0.044, 0.058, -7.814], [0.026, 4.425, -7.793], [-0.055, 9.008, -7.817], [-6.702, 4.468, -6.376], [2.234, 4.468, -6.376], [2.234, 8.936, -6.376], [-2.234, 4.468, -6.376], [-2.234, 8.936, -6.376], [-2.234, 11.169, -4.653], [-6.702, 6.702, -4.653], [2.234, 6.702, -4.653], [-2.234, 2.234, -4.653], [-2.234, 6.702, -4.653], [0.0, 11.169, -2.929], [-4.468, 6.702, -2.929], [-4.468, 11.169, -2.929], [0.0, 2.234, -2.929], [0.0, 6.702, -2.929], [-4.468, 4.468, -1.464], [-4.468, 8.936, -1.464], [0.0, 0.0, -1.464], [0.0, 4.468, -1.464], [0.0, 8.936, -1.464], [-6.702, 4.468, 0.0], [2.234, 4.468, 0.0], [2.234, 8.936, 0.0], [-2.234, 4.468, 0.0], [-2.234, 8.936, 0.0], [-2.234, 11.169, 1.724], [-6.702, 6.702, 1.724], [2.234, 6.702, 1.724], [-2.234, 2.234, 1.724], [-2.234, 6.702, 1.724], [0.0, 11.169, 3.447], [-4.468, 6.702, 3.447], [-4.468, 11.169, 3.447], [0.0, 2.234, 3.447], [0.0, 6.702, 3.447], [-4.468, 4.468, 4.912], [-4.468, 8.936, 4.912], [0.0, 0.0, 4.912], [0.0, 4.468, 4.912], [0.0, 8.936, 4.912], [-6.702, 4.468, 6.376], [2.234, 4.468, 6.376], [2.234, 8.936, 6.376], [-2.234, 4.468, 6.376], [-2.234, 8.936, 6.376], [-2.122, 11.159, 8.066], [-6.718, 6.701, 8.126], [2.131, 6.69, 8.103], [-2.295, 2.271, 8.246], [-2.02, 6.663, 8.15], [-4.443, 11.424, 9.585], [-4.372, 6.547, 9.712], [0.002, 2.023, 9.832], [-4.595, 2.719, 9.886], [0.097, 6.675, 9.998], [-4.493, 8.997, 10.0], [0.089, 2.868, 12.268], [-5.211, 2.833, 12.479], [0.205, 5.745, 12.526], [-2.56, 4.45, 12.575], [-1.809, 8.217, 12.603], [1.184, 9.53, 12.596], [-6.173, 5.654, 12.598], [-4.456, 12.885, 12.672], [-5.335, 9.249, 12.711], [-6.842, 3.632, 14.233], [-0.968, 10.047, 14.244], [0.313, 7.743, 14.266], [-0.682, 3.952, 14.267], [0.751, 1.458, 14.272], [-2.038, 6.32, 14.295], [-3.081, 2.532, 14.286], [-4.426, 4.918, 14.306], [1.766, 5.273, 14.371], [-5.792, 7.356, 14.391], [-4.791, 11.114, 14.393], [-3.45, 8.738, 14.408], [2.784, 9.06, 14.428], [-2.852, 10.647, 15.457], [-1.156, 2.066, 15.46], [-4.962, 3.038, 15.468], [1.214, 3.388, 15.477], [-0.158, 5.816, 15.486], [2.214, 7.158, 15.501], [-3.91, 6.807, 15.508], [-1.512, 8.21, 15.554], [-2.531, 4.419, 15.55], [-6.337, 5.438, 15.553], [0.843, 9.592, 15.555], [-4.207, 13.025, 15.575], [-5.336, 9.246, 15.642], [0.875, 9.579, 17.874], [-4.959, 3.04, 17.841], [-2.871, 10.618, 17.834], [-4.248, 13.015, 17.883], [-1.166, 2.028, 17.83], [-2.546, 4.418, 17.873], [-3.918, 6.815, 17.855], [-6.33, 5.44, 17.877], [1.22, 3.386, 17.842], [-0.15, 5.798, 17.848], [-1.511, 8.203, 17.877], [-5.306, 9.232, 17.916], [2.246, 7.169, 17.852], [-3.064, 2.532, 19.224], [-4.438, 4.931, 19.23], [-6.836, 3.561, 19.243], [0.716, 1.503, 19.234], [-0.66, 3.907, 19.23], [-2.033, 6.312, 19.237], [-3.403, 8.72, 19.227], [-5.818, 7.336, 19.233], [1.736, 5.282, 19.238], [0.369, 7.689, 19.24], [-1.001, 10.097, 19.239], [-4.778, 11.13, 19.232], [2.779, 9.068, 19.211], [0.894, 9.582, 20.566], [-4.948, 3.048, 20.571], [-2.89, 10.611, 20.568], [-4.266, 13.022, 20.565], [-1.174, 2.019, 20.56], [-2.547, 4.422, 20.564], [-3.925, 6.83, 20.562], [-6.328, 5.453, 20.573], [1.229, 3.392, 20.565], [-0.146, 5.799, 20.568], [-1.518, 8.208, 20.57], [-5.299, 9.235, 20.561], [2.266, 7.181, 20.557], [0.89, 9.574, 22.887], [-4.953, 3.043, 22.89], [-2.885, 10.606, 22.886], [-4.26, 13.014, 22.883], [-1.17, 2.007, 22.883], [-2.549, 4.408, 22.879], [-3.926, 6.82, 22.88], [-6.332, 5.446, 22.892], [1.23, 3.378, 22.882], [-0.144, 5.789, 22.883], [-1.515, 8.201, 22.885], [-5.299, 9.224, 22.874], [2.263, 7.174, 22.871], [-3.058, 2.524, 24.216], [-4.441, 4.933, 24.215], [-6.846, 3.562, 24.239], [0.715, 1.494, 24.237], [-0.656, 3.894, 24.223], [-2.035, 6.301, 24.207], [-3.419, 8.716, 24.215], [-5.816, 7.338, 24.222], [1.75, 5.279, 24.204], [0.383, 7.685, 24.226], [-0.998, 10.096, 24.228], [-4.786, 11.124, 24.199], [2.783, 9.06, 24.218], [0.912, 9.588, 25.613], [-4.94, 3.053, 25.604], [-2.915, 10.615, 25.596], [-4.281, 13.006, 25.585], [-1.18, 2.005, 25.622], [-2.549, 4.413, 25.564], [-3.931, 6.818, 25.598], [-6.32, 5.451, 25.615], [1.237, 3.394, 25.568], [-0.13, 5.786, 25.583], [-1.524, 8.197, 25.525], [-5.307, 9.247, 25.568], [2.28, 7.171, 25.571]]}, "structure_relaxed_in_r2scan": {"lattice_angstrom": [[4.468, 8.936, 0.0], [-8.936, 4.468, 0.0], [-1.113, -4.726, 43.509]], "species": ["Si", "Si", "Si", "Si", "Si", "Si", "Si", "Si", "Si", "Si", "Si", "Si", "Si", "Fe", "Fe", "Fe", "Fe", "Fe", "Fe", "Fe", "Fe", "Fe", "Fe", "Fe", "Fe", "Fe", "Si", "Te", "Te", "Te", "Te", "Te", "Cd", "Cd", "Cd", "Cd", "Cd", "Te", "Te", "Te", "Te", "Te", "Zn", "Zn", "Zn", "Zn", "Zn", "Te", "Te", "Te", "Te", "Te", "Cd", "Cd", "Cd", "Cd", "Cd", "Te", "Te", "Te", "Te", "Te", "Zn", "Zn", "Zn", "Zn", "Zn", "Te", "Te", "Te", "Te", "Te", "Cd", "Cd", "Cd", "Cd", "Cd", "Te", "Te", "Te", "Te", "Te", "Zn", "Zn", "Zn", "Zn", "Zn", "Te", "Te", "Te", "Te", "Te", "Cd", "Cd", "Cd", "Cd", "Cd", "Te", "Te", "Te", "Te", "Te", "Zn", "Zn", "Zn", "Zn", "Te", "Te", "Te", "Te", "Te", "Te", "Fe", "Fe", "Fe", "Fe", "Fe", "Fe", "Fe", "Fe", "Fe", "Fe", "Fe", "Fe", "Fe", "Si", "Si", "Si", "Si", "Si", "Si", "Si", "Si", "Si", "Si", "Si", "Si", "Si", "Si", "Si", "Si", "Si", "Si", "Si", "Si", "Si", "Si", "Si", "Si", "Si", "Si", "Fe", "Fe", "Fe", "Fe", "Fe", "Fe", "Fe", "Fe", "Fe", "Fe", "Fe", "Fe", "Fe", "Si", "Si", "Si", "Si", "Si", "Si", "Si", "Si", "Si", "Si", "Si", "Si", "Si", "Si", "Si", "Si", "Si", "Si", "Si", "Si", "Si", "Si", "Si", "Si", "Si", "Si", "Fe", "Fe", "Fe", "Fe", "Fe", "Fe", "Fe", "Fe", "Fe", "Fe", "Fe", "Fe", "Fe", "Si", "Si", "Si", "Si", "Si", "Si", "Si", "Si", "Si", "Si", "Si", "Si", "Si"], "cartesian_positions_angstrom": [[-4.895, 4.015, -15.627], [-1.462, 9.159, -15.558], [2.351, 8.13, -15.527], [0.254, 0.572, -15.527], [-1.056, 2.968, -15.522], [1.311, 4.28, -15.504], [0.98, 10.491, -15.488], [-3.77, 7.803, -15.485], [-2.81, 11.511, -15.47], [-5.224, 10.177, -15.455], [-6.286, 6.409, -15.456], [-2.428, 5.408, -15.441], [-0.089, 6.738, -15.422], [-3.016, 3.473, -14.398], [-4.379, 5.862, -14.383], [-6.768, 4.489, -14.355], [-0.885, 11.067, -14.33], [-5.718, 8.278, -14.304], [-3.295, 9.654, -14.266], [0.463, 8.645, -14.308], [1.818, 6.226, -14.29], [-4.74, 12.119, -14.277], [-1.931, 7.325, -14.233], [-1.559, 1.058, -14.186], [-0.522, 4.781, -14.18], [0.701, 2.435, -14.106], [2.223, 8.089, -12.957], [-4.873, 4.075, -12.684], [-1.366, 9.289, -12.594], [-1.49, 3.034, -12.574], [-8.394, 4.853, -12.534], [1.591, 4.36, -12.523], [-4.096, 7.395, -12.269], [-4.4, 10.546, -12.108], [-1.192, 6.228, -11.958], [2.109, 7.32, -10.459], [-2.167, 2.255, -9.607], [-4.535, 6.736, -9.499], [-4.344, 11.137, -9.302], [-0.333, 11.17, -9.367], [-0.284, 6.667, -9.276], [0.463, 2.234, -9.253], [-4.484, 4.53, -7.946], [-4.477, 8.816, -7.919], [0.035, 0.063, -7.806], [0.026, 4.412, -7.793], [-0.052, 9.031, -7.814], [-6.702, 4.468, -6.376], [2.234, 4.468, -6.376], [2.234, 8.936, -6.376], [-2.234, 4.468, -6.376], [-2.234, 8.936, -6.376], [-2.234, 11.169, -4.653], [-6.702, 6.702, -4.653], [2.234, 6.702, -4.653], [-2.234, 2.234, -4.653], [-2.234, 6.702, -4.653], [0.0, 11.169, -2.929], [-4.468, 6.702, -2.929], [-4.468, 11.169, -2.929], [0.0, 2.234, -2.929], [0.0, 6.702, -2.929], [-4.468, 4.468, -1.464], [-4.468, 8.936, -1.464], [0.0, 0.0, -1.464], [0.0, 4.468, -1.464], [0.0, 8.936, -1.464], [-6.702, 4.468, 0.0], [2.234, 4.468, 0.0], [2.234, 8.936, 0.0], [-2.234, 4.468, 0.0], [-2.234, 8.936, 0.0], [-2.234, 11.169, 1.724], [-6.702, 6.702, 1.724], [2.234, 6.702, 1.724], [-2.234, 2.234, 1.724], [-2.234, 6.702, 1.724], [0.0, 11.169, 3.447], [-4.468, 6.702, 3.447], [-4.468, 11.169, 3.447], [0.0, 2.234, 3.447], [0.0, 6.702, 3.447], [-4.468, 4.468, 4.912], [-4.468, 8.936, 4.912], [0.0, 0.0, 4.912], [0.0, 4.468, 4.912], [0.0, 8.936, 4.912], [-6.702, 4.468, 6.376], [2.234, 4.468, 6.376], [2.234, 8.936, 6.376], [-2.234, 4.468, 6.376], [-2.234, 8.936, 6.376], [-2.109, 11.154, 8.026], [-6.693, 6.702, 8.111], [2.142, 6.688, 8.081], [-2.258, 2.26, 8.208], [-2.023, 6.675, 8.124], [-4.425, 11.451, 9.559], [-4.356, 6.561, 9.725], [0.026, 2.016, 9.836], [-4.582, 2.745, 9.848], [0.102, 6.667, 9.971], [-4.467, 9.018, 9.95], [0.156, 2.937, 12.233], [-5.456, 2.681, 12.327], [0.218, 5.787, 12.492], [-2.564, 4.424, 12.577], [-1.827, 8.202, 12.568], [1.168, 9.567, 12.583], [-6.142, 5.627, 12.576], [-4.454, 12.886, 12.642], [-5.358, 9.258, 12.683], [-6.845, 3.63, 14.178], [-0.97, 10.036, 14.188], [0.317, 7.738, 14.22], [-0.677, 3.965, 14.244], [0.759, 1.449, 14.239], [-2.045, 6.323, 14.264], [-3.065, 2.527, 14.28], [-4.417, 4.934, 14.308], [1.745, 5.259, 14.317], [-5.784, 7.353, 14.338], [-4.791, 11.117, 14.348], [-3.452, 8.737, 14.359], [2.79, 9.052, 14.397], [-2.854, 10.641, 15.435], [-1.15, 2.068, 15.441], [-4.963, 3.028, 15.425], [1.23, 3.377, 15.457], [-0.172, 5.826, 15.462], [2.216, 7.14, 15.469], [-3.908, 6.821, 15.494], [-1.51, 8.223, 15.532], [-2.52, 4.419, 15.546], [-6.34, 5.43, 15.537], [0.835, 9.572, 15.537], [-4.194, 13.015, 15.556], [-5.353, 9.243, 15.612], [0.876, 9.581, 17.872], [-4.964, 3.044, 17.827], [-2.875, 10.622, 17.832], [-4.255, 13.015, 17.883], [-1.166, 2.023, 17.83], [-2.542, 4.424, 17.876], [-3.918, 6.825, 17.857], [-6.329, 5.446, 17.877], [1.224, 3.39, 17.838], [-0.148, 5.8, 17.842], [-1.516, 8.208, 17.875], [-5.307, 9.235, 17.908], [2.247, 7.171, 17.844], [-3.065, 2.533, 19.228], [-4.437, 4.934, 19.237], [-6.84, 3.562, 19.251], [0.716, 1.502, 19.238], [-0.658, 3.907, 19.239], [-2.033, 6.314, 19.242], [-3.408, 8.722, 19.236], [-5.815, 7.339, 19.24], [1.74, 5.283, 19.245], [0.37, 7.69, 19.242], [-1.003, 10.098, 19.243], [-4.782, 11.128, 19.235], [2.777, 9.064, 19.224], [0.89, 9.58, 20.584], [-4.95, 3.046, 20.584], [-2.894, 10.609, 20.584], [-4.27, 13.019, 20.584], [-1.176, 2.016, 20.578], [-2.547, 4.42, 20.581], [-3.925, 6.829, 20.582], [-6.33, 5.452, 20.589], [1.23, 3.389, 20.582], [-0.146, 5.797, 20.583], [-1.519, 8.208, 20.583], [-5.301, 9.233, 20.583], [2.264, 7.176, 20.577], [0.888, 9.581, 22.924], [-4.954, 3.048, 22.922], [-2.887, 10.609, 22.921], [-4.264, 13.018, 22.921], [-1.173, 2.013, 22.921], [-2.55, 4.417, 22.915], [-3.925, 6.829, 22.918], [-6.334, 5.452, 22.927], [1.23, 3.383, 22.919], [-0.143, 5.796, 22.916], [-1.515, 8.208, 22.916], [-5.298, 9.228, 22.914], [2.263, 7.179, 22.912], [-3.06, 2.532, 24.262], [-4.442, 4.94, 24.255], [-6.845, 3.562, 24.277], [0.714, 1.498, 24.283], [-0.657, 3.902, 24.263], [-2.031, 6.309, 24.253], [-3.413, 8.718, 24.26], [-5.817, 7.341, 24.269], [1.748, 5.282, 24.251], [0.379, 7.688, 24.266], [-1.0, 10.099, 24.276], [-4.784, 11.124, 24.246], [2.782, 9.064, 24.266], [0.909, 9.585, 25.676], [-4.942, 3.053, 25.658], [-2.912, 10.613, 25.665], [-4.274, 12.998, 25.646], [-1.179, 2.012, 25.685], [-2.553, 4.422, 25.619], [-3.931, 6.821, 25.658], [-6.328, 5.449, 25.672], [1.231, 3.395, 25.634], [-0.131, 5.79, 25.647], [-1.521, 8.202, 25.591], [-5.3, 9.242, 25.631], [2.274, 7.171, 25.633]]}}, {"contact_face": "(001)", "contact_strains_percent": [3.2, 3.2], "area_angstrom2": 99.8, "formula": "Cd20Fe39Si63Te46Zn21", "electron_barrier_eV": 0.73, "hole_barrier_eV": 0.75, "interface_energy_J_per_m2": 1.81, "k_mesh": [4, 4, 1], "largest_force_eV_per_angstrom": 0.06, "relaxation_settled": true, "thickest_mixed_layer_angstrom": 0.0, "contact_atoms": 102, "contact_atoms_over_3.6_angstrom_from_the_semiconductors": 64, "structure_from_the_learned_potential": {"lattice_angstrom": [[4.468, 8.936, 0.0], [-8.936, 4.468, 0.0], [4.771, -0.273, 40.853]], "species": ["Si", "Si", "Si", "Si", "Si", "Si", "Si", "Si", "Si", "Si", "Si", "Si", "Si", "Fe", "Fe", "Fe", "Fe", "Fe", "Fe", "Fe", "Fe", "Fe", "Fe", "Fe", "Fe", "Fe", "Si", "Si", "Si", "Si", "Si", "Si", "Si", "Si", "Si", "Si", "Zn", "Te", "Te", "Te", "Te", "Te", "Cd", "Cd", "Cd", "Cd", "Cd", "Te", "Te", "Te", "Te", "Te", "Zn", "Zn", "Zn", "Zn", "Zn", "Te", "Te", "Te", "Te", "Te", "Cd", "Cd", "Cd", "Cd", "Cd", "Te", "Te", "Te", "Te", "Te", "Zn", "Zn", "Zn", "Zn", "Zn", "Te", "Te", "Te", "Te", "Te", "Cd", "Cd", "Cd", "Cd", "Cd", "Te", "Te", "Te", "Te", "Te", "Zn", "Zn", "Zn", "Zn", "Zn", "Te", "Te", "Te", "Te", "Te", "Cd", "Cd", "Cd", "Cd", "Cd", "Te", "Te", "Te", "Te", "Te", "Zn", "Zn", "Te", "Te", "Te", "Te", "Zn", "Te", "Te", "Zn", "Zn", "Si", "Fe", "Fe", "Fe", "Fe", "Fe", "Fe", "Fe", "Fe", "Fe", "Fe", "Fe", "Fe", "Fe", "Si", "Si", "Si", "Si", "Si", "Si", "Si", "Si", "Si", "Si", "Si", "Si", "Si", "Si", "Si", "Si", "Si", "Si", "Si", "Si", "Si", "Si", "Si", "Si", "Si", "Si", "Fe", "Fe", "Fe", "Fe", "Fe", "Fe", "Fe", "Fe", "Fe", "Fe", "Fe", "Fe", "Fe", "Si", "Si", "Si", "Si", "Si", "Si", "Si", "Si", "Si", "Si", "Si", "Si", "Si"], "cartesian_positions_angstrom": [[-0.165, 3.111, -17.63], [-3.361, 5.597, -17.615], [1.819, 8.992, -17.603], [-1.246, 11.427, -17.599], [-4.002, 11.07, -17.599], [-0.901, 8.666, -17.597], [2.193, 6.25, -17.592], [-3.668, 8.291, -17.585], [0.128, 0.429, -17.569], [-0.529, 5.936, -17.553], [-6.065, 5.262, -17.558], [-3.007, 2.781, -17.545], [-6.361, 7.932, -17.543], [-1.758, 4.359, -16.526], [-1.42, 1.591, -16.367], [-2.152, 7.13, -16.355], [1.045, 4.66, -16.345], [-4.56, 4.087, -16.329], [3.38, 7.76, -16.33], [-7.274, 3.674, -16.311], [-2.472, 9.884, -16.308], [0.664, 7.492, -16.245], [0.247, 10.155, -16.239], [-5.15, 9.503, -16.231], [-7.552, 6.44, -16.162], [-4.844, 6.778, -15.992], [-0.383, 3.255, -15.106], [-1.197, 11.445, -15.03], [-3.105, 5.379, -15.026], [2.124, 6.242, -15.013], [1.873, 9.093, -14.986], [-0.941, 8.549, -14.978], [-3.54, 8.332, -14.898], [-6.468, 8.063, -14.855], [-6.095, 5.145, -14.844], [-4.038, 11.142, -14.852], [0.055, 0.457, -14.649], [-1.904, 4.531, -12.808], [-2.238, 8.708, -12.649], [2.573, 9.051, -12.514], [-6.363, 8.745, -12.431], [-5.95, 4.404, -12.41], [-3.551, 11.345, -12.27], [2.131, 6.717, -10.93], [-2.513, 2.446, -10.963], [-2.266, 6.486, -10.856], [-6.766, 6.533, -10.781], [-4.369, 11.174, -9.468], [-0.298, 11.175, -9.4], [-0.148, 2.237, -9.291], [-0.026, 6.725, -9.209], [-4.464, 6.665, -9.161], [-4.464, 4.333, -7.831], [-4.447, 8.979, -7.852], [-0.004, -0.029, -7.865], [0.004, 4.446, -7.801], [0.011, 9.074, -7.846], [-6.702, 4.468, -6.376], [2.234, 4.468, -6.376], [2.234, 8.936, -6.376], [-2.234, 4.468, -6.376], [-2.234, 8.936, -6.376], [-2.234, 11.169, -4.653], [-6.702, 6.702, -4.653], [2.234, 6.702, -4.653], [-2.234, 2.234, -4.653], [-2.234, 6.702, -4.653], [0.0, 11.169, -2.929], [-4.468, 6.702, -2.929], [-4.468, 11.169, -2.929], [0.0, 2.234, -2.929], [0.0, 6.702, -2.929], [-4.468, 4.468, -1.464], [-4.468, 8.936, -1.464], [0.0, 0.0, -1.464], [0.0, 4.468, -1.464], [0.0, 8.936, -1.464], [-6.702, 4.468, 0.0], [2.234, 4.468, 0.0], [2.234, 8.936, 0.0], [-2.234, 4.468, 0.0], [-2.234, 8.936, 0.0], [-2.234, 11.169, 1.724], [-6.702, 6.702, 1.724], [2.234, 6.702, 1.724], [-2.234, 2.234, 1.724], [-2.234, 6.702, 1.724], [0.0, 11.169, 3.447], [-4.468, 6.702, 3.447], [-4.468, 11.169, 3.447], [0.0, 2.234, 3.447], [0.0, 6.702, 3.447], [-4.468, 4.468, 4.912], [-4.468, 8.936, 4.912], [0.0, 0.0, 4.912], [0.0, 4.468, 4.912], [0.0, 8.936, 4.912], [-6.702, 4.468, 6.376], [2.234, 4.468, 6.376], [2.234, 8.936, 6.376], [-2.234, 4.468, 6.376], [-2.234, 8.936, 6.376], [-2.168, 11.142, 8.108], [-6.754, 6.744, 8.152], [2.112, 6.686, 8.109], [-2.244, 2.233, 8.024], [-2.067, 6.728, 8.134], [0.028, 6.746, 9.874], [-4.458, 10.801, 9.733], [0.111, 11.001, 9.911], [-0.139, 2.32, 9.913], [-4.453, 7.024, 9.943], [4.285, 8.767, 10.134], [-4.306, 4.543, 10.24], [1.248, 5.497, 12.905], [-1.958, 10.734, 12.905], [-1.444, 7.503, 12.924], [-7.112, 6.739, 12.945], [-4.347, 7.508, 12.904], [3.825, 8.48, 12.969], [-4.007, 4.598, 13.016], [0.92, 10.582, 13.036], [-1.073, 2.453, 13.055], [-4.749, 10.026, 13.335], [-0.536, 9.264, 14.6], [0.372, 3.742, 14.615], [-3.17, 8.943, 14.601], [-5.938, 8.554, 14.609], [2.695, 6.799, 14.631], [-3.578, 11.617, 14.665], [-2.836, 6.2, 14.681], [-5.556, 5.838, 14.724], [-2.526, 3.424, 14.705], [2.35, 9.58, 14.705], [-5.241, 3.087, 14.711], [-8.344, 5.442, 14.731], [-0.067, 6.508, 14.739], [-1.271, 4.931, 15.832], [1.096, 8.094, 15.837], [-6.779, 4.274, 15.877], [-4.364, 7.38, 15.884], [-3.705, 1.852, 15.878], [-0.938, 2.229, 15.881], [-4.736, 10.086, 15.907], [-1.975, 10.464, 15.92], [1.487, 5.282, 15.928], [-1.645, 7.728, 15.923], [-7.134, 7.01, 15.941], [3.84, 8.377, 15.96], [-4.011, 4.632, 15.97], [1.476, 5.281, 18.249], [1.115, 8.051, 18.2], [-4.383, 7.371, 18.236], [-4.728, 10.089, 18.253], [3.856, 8.375, 18.257], [-0.945, 2.209, 18.223], [-1.28, 4.938, 18.195], [-1.641, 7.717, 18.237], [-1.978, 10.443, 18.244], [-6.786, 4.262, 18.22], [-7.126, 7.024, 18.261], [-3.698, 1.853, 18.224], [-4.033, 4.609, 18.265], [2.66, 6.841, 19.608], [2.315, 9.591, 19.59], [-3.17, 8.904, 19.614], [-3.521, 11.65, 19.584], [-8.339, 5.465, 19.582], [0.254, 3.752, 19.609], [-0.088, 6.502, 19.556], [-0.428, 9.245, 19.602], [-5.239, 3.058, 19.598], [-5.581, 5.81, 19.604], [-5.924, 8.56, 19.629], [-2.486, 3.406, 19.597], [-2.819, 6.156, 19.582], [1.429, 5.317, 20.93], [1.102, 8.043, 20.93], [-4.35, 7.34, 20.925], [-4.71, 10.125, 20.967], [3.871, 8.395, 20.931], [-0.946, 2.202, 20.931], [-1.29, 4.978, 20.941], [-1.606, 7.683, 20.951], [-1.968, 10.452, 20.939], [-6.797, 4.261, 20.927], [-7.149, 6.998, 20.967], [-3.692, 1.858, 20.934], [-4.02, 4.612, 20.947]]}, "structure_relaxed_in_r2scan": {"lattice_angstrom": [[4.468, 8.936, 0.0], [-8.936, 4.468, 0.0], [4.763, -0.275, 40.922]], "species": ["Si", "Si", "Si", "Si", "Si", "Si", "Si", "Si", "Si", "Si", "Si", "Si", "Si", "Fe", "Fe", "Fe", "Fe", "Fe", "Fe", "Fe", "Fe", "Fe", "Fe", "Fe", "Fe", "Fe", "Si", "Si", "Si", "Si", "Si", "Si", "Si", "Si", "Si", "Si", "Zn", "Te", "Te", "Te", "Te", "Te", "Cd", "Cd", "Cd", "Cd", "Cd", "Te", "Te", "Te", "Te", "Te", "Zn", "Zn", "Zn", "Zn", "Zn", "Te", "Te", "Te", "Te", "Te", "Cd", "Cd", "Cd", "Cd", "Cd", "Te", "Te", "Te", "Te", "Te", "Zn", "Zn", "Zn", "Zn", "Zn", "Te", "Te", "Te", "Te", "Te", "Cd", "Cd", "Cd", "Cd", "Cd", "Te", "Te", "Te", "Te", "Te", "Zn", "Zn", "Zn", "Zn", "Zn", "Te", "Te", "Te", "Te", "Te", "Cd", "Cd", "Cd", "Cd", "Cd", "Te", "Te", "Te", "Te", "Te", "Zn", "Zn", "Te", "Te", "Te", "Te", "Zn", "Te", "Te", "Zn", "Zn", "Si", "Fe", "Fe", "Fe", "Fe", "Fe", "Fe", "Fe", "Fe", "Fe", "Fe", "Fe", "Fe", "Fe", "Si", "Si", "Si", "Si", "Si", "Si", "Si", "Si", "Si", "Si", "Si", "Si", "Si", "Si", "Si", "Si", "Si", "Si", "Si", "Si", "Si", "Si", "Si", "Si", "Si", "Si", "Fe", "Fe", "Fe", "Fe", "Fe", "Fe", "Fe", "Fe", "Fe", "Fe", "Fe", "Fe", "Fe", "Si", "Si", "Si", "Si", "Si", "Si", "Si", "Si", "Si", "Si", "Si", "Si", "Si"], "cartesian_positions_angstrom": [[-0.153, 3.113, -17.652], [-3.357, 5.614, -17.643], [1.829, 8.996, -17.629], [-1.226, 11.43, -17.62], [-3.995, 11.075, -17.626], [-0.885, 8.677, -17.627], [2.195, 6.255, -17.613], [-3.658, 8.299, -17.615], [0.124, 0.438, -17.593], [-0.526, 5.942, -17.58], [-6.053, 5.26, -17.589], [-2.987, 2.795, -17.569], [-6.356, 7.949, -17.573], [-1.749, 4.373, -16.526], [-1.41, 1.608, -16.371], [-2.146, 7.136, -16.36], [1.05, 4.67, -16.351], [-4.542, 4.092, -16.337], [3.384, 7.772, -16.351], [-7.258, 3.676, -16.333], [-2.456, 9.878, -16.328], [0.669, 7.497, -16.271], [0.26, 10.159, -16.257], [-5.141, 9.507, -16.24], [-7.536, 6.455, -16.203], [-4.836, 6.782, -16.0], [-0.367, 3.266, -15.102], [-1.196, 11.435, -15.024], [-3.098, 5.404, -15.032], [2.145, 6.265, -14.994], [1.89, 9.066, -14.997], [-0.934, 8.576, -14.991], [-3.533, 8.327, -14.915], [-6.462, 8.078, -14.875], [-6.075, 5.127, -14.875], [-4.016, 11.137, -14.867], [0.079, 0.467, -14.713], [-1.891, 4.497, -12.814], [-2.221, 8.713, -12.66], [2.628, 9.046, -12.515], [-6.325, 8.781, -12.426], [-5.937, 4.395, -12.418], [-3.62, 11.355, -12.279], [2.109, 6.745, -10.872], [-2.542, 2.432, -10.948], [-2.289, 6.473, -10.853], [-6.801, 6.543, -10.811], [-4.378, 11.166, -9.445], [-0.327, 11.169, -9.396], [-0.167, 2.236, -9.288], [-0.059, 6.728, -9.185], [-4.495, 6.653, -9.166], [-4.462, 4.325, -7.837], [-4.449, 8.967, -7.857], [-0.006, -0.033, -7.867], [0.005, 4.437, -7.801], [0.013, 9.086, -7.839], [-6.702, 4.468, -6.376], [2.234, 4.468, -6.376], [2.234, 8.936, -6.376], [-2.234, 4.468, -6.376], [-2.234, 8.936, -6.376], [-2.234, 11.169, -4.653], [-6.702, 6.702, -4.653], [2.234, 6.702, -4.653], [-2.234, 2.234, -4.653], [-2.234, 6.702, -4.653], [0.0, 11.169, -2.929], [-4.468, 6.702, -2.929], [-4.468, 11.169, -2.929], [0.0, 2.234, -2.929], [0.0, 6.702, -2.929], [-4.468, 4.468, -1.464], [-4.468, 8.936, -1.464], [0.0, 0.0, -1.464], [0.0, 4.468, -1.464], [0.0, 8.936, -1.464], [-6.702, 4.468, 0.0], [2.234, 4.468, 0.0], [2.234, 8.936, 0.0], [-2.234, 4.468, 0.0], [-2.234, 8.936, 0.0], [-2.234, 11.169, 1.724], [-6.702, 6.702, 1.724], [2.234, 6.702, 1.724], [-2.234, 2.234, 1.724], [-2.234, 6.702, 1.724], [0.0, 11.169, 3.447], [-4.468, 6.702, 3.447], [-4.468, 11.169, 3.447], [0.0, 2.234, 3.447], [0.0, 6.702, 3.447], [-4.468, 4.468, 4.912], [-4.468, 8.936, 4.912], [0.0, 0.0, 4.912], [0.0, 4.468, 4.912], [0.0, 8.936, 4.912], [-6.702, 4.468, 6.376], [2.234, 4.468, 6.376], [2.234, 8.936, 6.376], [-2.234, 4.468, 6.376], [-2.234, 8.936, 6.376], [-2.191, 11.146, 8.104], [-6.751, 6.736, 8.15], [2.152, 6.679, 8.112], [-2.254, 2.229, 8.03], [-2.077, 6.724, 8.148], [0.055, 6.877, 9.846], [-4.448, 10.814, 9.77], [0.094, 10.974, 9.896], [-0.141, 2.347, 9.898], [-4.461, 7.006, 9.935], [4.264, 8.788, 10.208], [-4.314, 4.52, 10.275], [1.223, 5.516, 12.839], [-1.967, 10.732, 12.88], [-1.466, 7.483, 12.895], [-7.103, 6.74, 12.926], [-4.354, 7.519, 12.894], [3.804, 8.515, 12.937], [-3.998, 4.577, 12.993], [0.926, 10.53, 12.984], [-1.09, 2.52, 12.987], [-4.738, 9.982, 13.358], [-0.563, 9.266, 14.546], [0.392, 3.748, 14.554], [-3.165, 8.934, 14.621], [-5.934, 8.534, 14.637], [2.693, 6.783, 14.556], [-3.59, 11.618, 14.625], [-2.849, 6.198, 14.649], [-5.54, 5.837, 14.685], [-2.541, 3.419, 14.679], [2.359, 9.581, 14.68], [-5.234, 3.074, 14.679], [-8.353, 5.454, 14.698], [-0.07, 6.504, 14.699], [-1.274, 4.923, 15.822], [1.091, 8.094, 15.822], [-6.777, 4.278, 15.859], [-4.366, 7.379, 15.887], [-3.704, 1.831, 15.854], [-0.944, 2.244, 15.855], [-4.741, 10.085, 15.908], [-1.989, 10.462, 15.909], [1.486, 5.279, 15.906], [-1.627, 7.708, 15.919], [-7.139, 6.993, 15.934], [3.842, 8.366, 15.937], [-4.024, 4.617, 15.959], [1.47, 5.293, 18.253], [1.114, 8.053, 18.207], [-4.383, 7.372, 18.249], [-4.73, 10.096, 18.265], [3.858, 8.381, 18.26], [-0.948, 2.214, 18.224], [-1.278, 4.943, 18.207], [-1.636, 7.715, 18.252], [-1.977, 10.454, 18.254], [-6.785, 4.267, 18.225], [-7.129, 7.021, 18.271], [-3.697, 1.854, 18.224], [-4.037, 4.611, 18.273], [2.661, 6.844, 19.626], [2.316, 9.593, 19.6], [-3.173, 8.907, 19.633], [-3.521, 11.655, 19.6], [-8.339, 5.468, 19.598], [0.253, 3.751, 19.631], [-0.087, 6.505, 19.572], [-0.43, 9.251, 19.62], [-5.239, 3.063, 19.615], [-5.585, 5.813, 19.624], [-5.929, 8.563, 19.641], [-2.488, 3.408, 19.61], [-2.823, 6.156, 19.598], [1.433, 5.316, 20.952], [1.106, 8.041, 20.954], [-4.359, 7.343, 20.95], [-4.715, 10.127, 20.988], [3.869, 8.4, 20.955], [-0.949, 2.197, 20.956], [-1.29, 4.974, 20.963], [-1.61, 7.686, 20.974], [-1.97, 10.454, 20.965], [-6.798, 4.26, 20.952], [-7.147, 7.0, 20.991], [-3.691, 1.859, 20.956], [-4.028, 4.613, 20.974]]}}, {"contact_face": "(001)", "contact_strains_percent": [5.3, 5.3], "area_angstrom2": 39.9, "formula": "Cd9Fe16Si27Te18Zn10", "electron_barrier_eV": 0.93, "hole_barrier_eV": 0.55, "interface_energy_J_per_m2": 1.35, "rough_electron_barriers_at_the_semiconductors_upper_and_lower_faces_from_the_field_in_its_middle_eV": [0.67, 1.18], "k_mesh": [4, 4, 1], "largest_force_eV_per_angstrom": 0.099, "relaxation_settled": true, "thickest_mixed_layer_angstrom": 0.4, "contact_atoms": 43, "contact_atoms_over_3.6_angstrom_from_the_semiconductors": 23, "structure_from_the_learned_potential": {"lattice_angstrom": [[4.468, 4.468, 0.0], [-4.468, 4.468, 0.0], [3.382, 0.659, 42.836]], "species": ["Si", "Si", "Si", "Si", "Si", "Fe", "Fe", "Fe", "Fe", "Fe", "Si", "Si", "Si", "Zn", "Zn", "Te", "Te", "Cd", "Cd", "Te", "Te", "Zn", "Zn", "Te", "Te", "Cd", "Cd", "Te", "Te", "Zn", "Zn", "Te", "Te", "Cd", "Cd", "Te", "Te", "Zn", "Zn", "Te", "Te", "Cd", "Cd", "Te", "Te", "Zn", "Zn", "Te", "Te", "Fe", "Cd", "Si", "Si", "Si", "Si", "Fe", "Fe", "Fe", "Fe", "Fe", "Si", "Si", "Si", "Si", "Si", "Si", "Si", "Si", "Si", "Si", "Fe", "Fe", "Fe", "Fe", "Fe", "Si", "Si", "Si", "Si", "Si"], "cartesian_positions_angstrom": [[0.638, 2.466, -17.394], [-2.032, 3.342, -17.379], [1.55, 5.156, -17.378], [-1.103, 6.028, -17.334], [-0.253, 8.695, -17.331], [-2.935, 5.132, -16.191], [2.382, 3.359, -16.165], [-1.16, 1.617, -16.106], [-0.212, 4.208, -16.104], [0.723, 6.897, -16.003], [-2.034, 3.472, -14.767], [1.575, 5.099, -14.768], [0.649, 2.371, -14.757], [-1.129, 6.061, -14.521], [-0.277, 8.674, -14.507], [2.501, 4.672, -12.378], [-1.716, 4.391, -12.351], [0.835, 2.275, -12.094], [2.127, 6.743, -10.386], [0.196, 2.221, -9.28], [-0.363, 6.706, -9.353], [0.007, -0.083, -7.852], [0.011, 4.546, -7.859], [2.234, 4.468, -6.376], [-2.234, 4.468, -6.376], [2.234, 2.234, -4.653], [2.234, 6.702, -4.653], [0.0, 6.702, -2.929], [0.0, 2.234, -2.929], [0.0, 0.0, -1.464], [0.0, 4.468, -1.464], [2.234, 4.468, 0.0], [-2.234, 4.468, 0.0], [2.234, 2.234, 1.724], [2.234, 6.702, 1.724], [0.0, 6.702, 3.447], [0.0, 2.234, 3.447], [0.0, 0.0, 4.912], [0.0, 4.468, 4.912], [2.234, 4.468, 6.376], [-2.234, 4.468, 6.376], [2.244, 2.234, 8.105], [2.243, 6.702, 8.084], [-0.008, 2.222, 9.826], [0.023, 6.704, 9.828], [0.006, 4.461, 11.273], [-4.461, 4.464, 11.294], [-2.206, 4.587, 12.759], [2.219, 4.34, 12.757], [-2.219, 6.697, 14.386], [-2.217, 2.23, 14.726], [-0.482, 7.541, 15.562], [0.514, 1.387, 15.567], [1.419, 3.944, 15.616], [-1.388, 4.98, 15.616], [0.453, 5.764, 16.884], [-0.418, 3.156, 16.89], [3.17, 4.883, 16.933], [-3.135, 4.04, 16.934], [-2.218, 6.696, 17.022], [-2.22, 2.228, 18.125], [-0.404, 7.586, 18.191], [-1.314, 4.888, 18.197], [0.439, 1.338, 18.192], [1.351, 4.041, 18.194], [1.35, 4.021, 20.502], [0.452, 1.328, 20.498], [-0.418, 7.579, 20.501], [-1.318, 4.896, 20.506], [-2.223, 2.223, 20.471], [-0.434, 3.116, 21.818], [3.139, 4.907, 21.818], [-2.22, 6.689, 21.81], [-3.11, 4.009, 21.829], [0.463, 5.797, 21.839], [1.351, 4.007, 23.142], [0.459, 1.342, 23.14], [-0.441, 7.589, 23.139], [-1.328, 4.899, 23.169], [-2.202, 2.228, 23.167]]}, "structure_relaxed_in_r2scan": {"lattice_angstrom": [[4.468, 4.468, 0.0], [-4.468, 4.468, 0.0], [3.38, 0.662, 42.956]], "species": ["Si", "Si", "Si", "Si", "Si", "Fe", "Fe", "Fe", "Fe", "Fe", "Si", "Si", "Si", "Zn", "Zn", "Te", "Te", "Cd", "Cd", "Te", "Te", "Zn", "Zn", "Te", "Te", "Cd", "Cd", "Te", "Te", "Zn", "Zn", "Te", "Te", "Cd", "Cd", "Te", "Te", "Zn", "Zn", "Te", "Te", "Cd", "Cd", "Te", "Te", "Zn", "Zn", "Te", "Te", "Fe", "Cd", "Si", "Si", "Si", "Si", "Fe", "Fe", "Fe", "Fe", "Fe", "Si", "Si", "Si", "Si", "Si", "Si", "Si", "Si", "Si", "Si", "Fe", "Fe", "Fe", "Fe", "Fe", "Si", "Si", "Si", "Si", "Si"], "cartesian_positions_angstrom": [[0.638, 2.463, -17.4], [-2.027, 3.343, -17.392], [1.548, 5.152, -17.385], [-1.097, 6.035, -17.342], [-0.25, 8.689, -17.337], [-2.925, 5.14, -16.174], [2.375, 3.357, -16.141], [-1.146, 1.614, -16.088], [-0.213, 4.199, -16.087], [0.737, 6.9, -16.007], [-2.024, 3.47, -14.755], [1.598, 5.103, -14.756], [0.648, 2.387, -14.717], [-1.112, 6.054, -14.531], [-0.263, 8.677, -14.516], [2.541, 4.649, -12.364], [-1.719, 4.398, -12.351], [0.749, 2.274, -12.095], [2.114, 6.737, -10.357], [0.174, 2.226, -9.266], [-0.38, 6.71, -9.356], [0.007, -0.092, -7.844], [0.011, 4.562, -7.856], [2.234, 4.468, -6.376], [-2.234, 4.468, -6.376], [2.234, 2.234, -4.653], [2.234, 6.702, -4.653], [0.0, 6.702, -2.929], [0.0, 2.234, -2.929], [0.0, 0.0, -1.464], [0.0, 4.468, -1.464], [2.234, 4.468, 0.0], [-2.234, 4.468, 0.0], [2.234, 2.234, 1.724], [2.234, 6.702, 1.724], [0.0, 6.702, 3.447], [0.0, 2.234, 3.447], [0.0, 0.0, 4.912], [0.0, 4.468, 4.912], [2.234, 4.468, 6.376], [-2.234, 4.468, 6.376], [2.241, 2.234, 8.103], [2.241, 6.702, 8.072], [-0.015, 2.225, 9.813], [0.029, 6.704, 9.813], [0.009, 4.464, 11.244], [-4.459, 4.464, 11.258], [-2.198, 4.594, 12.729], [2.217, 4.334, 12.729], [-2.221, 6.696, 14.322], [-2.22, 2.228, 14.724], [-0.49, 7.538, 15.53], [0.517, 1.386, 15.531], [1.427, 3.943, 15.564], [-1.399, 4.98, 15.563], [0.449, 5.76, 16.831], [-0.421, 3.161, 16.837], [3.166, 4.875, 16.89], [-3.135, 4.047, 16.888], [-2.219, 6.695, 16.991], [-2.221, 2.227, 18.117], [-0.406, 7.591, 18.179], [-1.306, 4.889, 18.185], [0.438, 1.328, 18.179], [1.336, 4.035, 18.183], [1.351, 4.02, 20.526], [0.456, 1.329, 20.522], [-0.421, 7.584, 20.524], [-1.318, 4.904, 20.53], [-2.224, 2.228, 20.494], [-0.434, 3.118, 21.862], [3.142, 4.909, 21.864], [-2.219, 6.691, 21.861], [-3.109, 4.011, 21.878], [0.466, 5.8, 21.886], [1.353, 4.007, 23.213], [0.463, 1.337, 23.215], [-0.439, 7.59, 23.212], [-1.327, 4.899, 23.24], [-2.204, 2.228, 23.238]]}}, {"contact_face": "(101)", "contact_strains_percent": [5.3, -2.0], "area_angstrom2": 79.8, "formula": "Cd16Fe30Si60Te36Zn15", "electron_barrier_eV": 1.23, "hole_barrier_eV": 0.25, "interface_energy_J_per_m2": 1.52, "rough_electron_barriers_at_the_semiconductors_upper_and_lower_faces_from_the_field_in_its_middle_eV": [1.54, 0.92], "k_mesh": [4, 2, 1], "largest_force_eV_per_angstrom": 0.072, "relaxation_settled": true, "thickest_mixed_layer_angstrom": 0.0, "contact_atoms": 90, "contact_atoms_over_3.6_angstrom_from_the_semiconductors": 64, "structure_from_the_learned_potential": {"lattice_angstrom": [[4.468, 4.468, 0.0], [-8.936, 8.936, 0.0], [1.32, 0.414, 41.83]], "species": ["Fe", "Fe", "Fe", "Fe", "Fe", "Si", "Si", "Si", "Si", "Si", "Si", "Si", "Si", "Si", "Si", "Fe", "Fe", "Fe", "Fe", "Fe", "Si", "Si", "Si", "Si", "Si", "Te", "Te", "Cd", "Te", "Te", "Cd", "Cd", "Cd", "Te", "Te", "Te", "Te", "Zn", "Zn", "Zn", "Zn", "Te", "Te", "Te", "Te", "Cd", "Cd", "Cd", "Cd", "Te", "Te", "Te", "Te", "Zn", "Zn", "Zn", "Zn", "Te", "Te", "Te", "Te", "Cd", "Cd", "Cd", "Cd", "Te", "Te", "Te", "Te", "Zn", "Zn", "Zn", "Zn", "Te", "Te", "Te", "Te", "Cd", "Cd", "Cd", "Cd", "Te", "Te", "Te", "Te", "Zn", "Zn", "Zn", "Te", "Te", "Te", "Te", "Si", "Si", "Si", "Si", "Si", "Fe", "Fe", "Fe", "Fe", "Fe", "Si", "Si", "Si", "Si", "Si", "Si", "Si", "Si", "Si", "Si", "Fe", "Fe", "Fe", "Fe", "Fe", "Si", "Si", "Si", "Si", "Si", "Si", "Si", "Si", "Si", "Si", "Fe", "Fe", "Fe", "Fe", "Fe", "Si", "Si", "Si", "Si", "Si", "Si", "Si", "Si", "Si", "Si", "Fe", "Fe", "Fe", "Fe", "Fe", "Si", "Si", "Si", "Si", "Si", "Si", "Si", "Si", "Si", "Si"], "cartesian_positions_angstrom": [[-3.891, 7.807, -17.375], [-0.326, 0.649, -17.367], [1.471, 6.038, -17.357], [-6.59, 8.696, -17.341], [-1.192, 6.942, -17.317], [2.228, 3.846, -16.833], [-0.431, 4.752, -16.802], [-3.117, 5.638, -16.796], [-5.841, 6.546, -16.763], [-4.006, 11.89, -16.77], [-1.481, 1.655, -15.527], [-7.813, 9.625, -15.482], [-4.999, 8.734, -15.469], [-2.395, 7.866, -15.399], [0.263, 6.954, -15.348], [-4.314, 6.571, -15.11], [1.141, 4.817, -15.094], [-1.605, 5.621, -15.082], [3.668, 3.912, -15.081], [-6.977, 7.566, -14.966], [-4.376, 10.803, -14.564], [1.808, 2.692, -14.557], [-0.666, 3.576, -14.506], [-3.607, 4.574, -14.462], [-1.705, 9.891, -14.322], [2.505, 4.666, -12.76], [-6.602, 8.602, -12.524], [-3.991, 7.43, -12.568], [-1.889, 4.634, -12.509], [-1.652, 8.799, -12.008], [2.117, 2.218, -11.269], [2.14, 6.739, -10.655], [-2.271, 11.087, -10.458], [0.079, 2.253, -9.297], [-4.199, 6.704, -9.357], [-0.247, 6.694, -9.364], [-4.722, 11.144, -9.256], [0.015, 8.924, -7.898], [-4.467, 8.85, -7.844], [-0.003, -0.011, -7.818], [0.007, 4.564, -7.834], [-2.234, 8.936, -6.376], [-6.702, 8.936, -6.376], [2.234, 4.468, -6.376], [-2.234, 4.468, -6.376], [-2.234, 6.702, -4.653], [-6.702, 6.702, -4.653], [2.234, 2.234, -4.653], [2.234, 6.702, -4.653], [0.0, 6.702, -2.929], [-4.468, 6.702, -2.929], [-4.468, 11.169, -2.929], [0.0, 2.234, -2.929], [0.0, 8.936, -1.464], [-4.468, 8.936, -1.464], [0.0, 0.0, -1.464], [0.0, 4.468, -1.464], [-2.234, 8.936, 0.0], [-6.702, 8.936, 0.0], [2.234, 4.468, 0.0], [-2.234, 4.468, 0.0], [-2.234, 6.702, 1.724], [-6.702, 6.702, 1.724], [2.234, 2.234, 1.724], [2.234, 6.702, 1.724], [0.0, 6.702, 3.447], [-4.468, 6.702, 3.447], [-4.468, 11.169, 3.447], [0.0, 2.234, 3.447], [0.0, 8.936, 4.912], [-4.468, 8.936, 4.912], [0.0, 0.0, 4.912], [0.0, 4.468, 4.912], [-2.234, 8.936, 6.376], [-6.702, 8.936, 6.376], [2.234, 4.468, 6.376], [-2.234, 4.468, 6.376], [-2.297, 6.728, 8.12], [-6.75, 6.704, 8.139], [2.4, 2.232, 8.118], [2.232, 6.709, 8.136], [-0.04, 6.467, 9.77], [-4.53, 6.808, 9.844], [-4.441, 10.933, 9.944], [0.108, 2.156, 9.832], [-4.071, 4.386, 10.444], [4.149, 4.309, 10.959], [0.084, 3.374, 12.182], [-2.228, 4.638, 12.326], [2.206, 4.856, 12.644], [-2.471, 8.593, 12.724], [-6.793, 8.775, 12.911], [-0.06, 2.429, 14.435], [-2.76, 3.347, 14.478], [-6.279, 10.526, 14.602], [-0.787, 8.661, 14.626], [-3.703, 9.625, 14.668], [2.507, 5.677, 15.114], [-2.781, 7.589, 15.251], [-8.09, 9.302, 15.238], [-5.534, 8.418, 15.266], [-0.116, 6.636, 15.271], [-4.674, 6.28, 15.518], [3.378, 3.612, 15.505], [-2.044, 5.348, 15.581], [0.553, 4.421, 15.601], [-2.934, 11.585, 15.623], [-0.426, 1.355, 16.833], [1.398, 6.668, 16.907], [-1.281, 7.57, 16.949], [-3.975, 8.465, 16.957], [-6.663, 9.372, 16.975], [2.153, 4.509, 17.459], [-4.117, 12.546, 17.481], [-3.218, 6.294, 17.495], [-5.888, 7.182, 17.507], [-0.537, 5.398, 17.528], [-3.327, 10.424, 18.012], [-0.639, 9.529, 18.001], [-6.006, 11.327, 17.993], [0.237, 3.273, 17.977], [-2.427, 4.162, 17.99], [-4.362, 7.308, 19.267], [-1.686, 6.42, 19.265], [-7.049, 8.205, 19.258], [3.673, 4.642, 19.223], [1.008, 5.525, 19.242], [-1.806, 10.521, 19.836], [-3.592, 5.155, 19.834], [-4.49, 11.418, 19.83], [1.766, 3.37, 19.812], [-0.912, 4.257, 19.833], [-3.715, 9.254, 20.364], [-1.036, 8.362, 20.365], [-6.394, 10.148, 20.352], [-0.147, 2.105, 20.342], [-2.823, 2.999, 20.356], [-4.75, 6.161, 21.62], [-2.06, 5.269, 21.614], [-2.961, 11.52, 21.615], [3.286, 3.484, 21.597], [0.613, 4.381, 21.601], [-2.189, 9.368, 22.144], [0.492, 8.476, 22.155], [-4.873, 10.26, 22.151], [1.378, 2.215, 22.135], [-1.299, 3.109, 22.14], [-4.101, 8.097, 22.72], [-1.405, 7.206, 22.722], [-6.779, 8.993, 22.702], [-0.541, 0.958, 22.695], [1.255, 6.324, 22.716], [-0.683, 9.467, 23.994], [-2.452, 4.108, 23.976], [-3.341, 10.35, 23.978], [-6.039, 11.243, 23.957], [0.23, 3.218, 23.945]]}, "structure_relaxed_in_r2scan": {"lattice_angstrom": [[4.468, 4.468, 0.0], [-8.936, 8.936, 0.0], [1.331, 0.411, 41.904]], "species": ["Fe", "Fe", "Fe", "Fe", "Fe", "Si", "Si", "Si", "Si", "Si", "Si", "Si", "Si", "Si", "Si", "Fe", "Fe", "Fe", "Fe", "Fe", "Si", "Si", "Si", "Si", "Si", "Te", "Te", "Cd", "Te", "Te", "Cd", "Cd", "Cd", "Te", "Te", "Te", "Te", "Zn", "Zn", "Zn", "Zn", "Te", "Te", "Te", "Te", "Cd", "Cd", "Cd", "Cd", "Te", "Te", "Te", "Te", "Zn", "Zn", "Zn", "Zn", "Te", "Te", "Te", "Te", "Cd", "Cd", "Cd", "Cd", "Te", "Te", "Te", "Te", "Zn", "Zn", "Zn", "Zn", "Te", "Te", "Te", "Te", "Cd", "Cd", "Cd", "Cd", "Te", "Te", "Te", "Te", "Zn", "Zn", "Zn", "Te", "Te", "Te", "Te", "Si", "Si", "Si", "Si", "Si", "Fe", "Fe", "Fe", "Fe", "Fe", "Si", "Si", "Si", "Si", "Si", "Si", "Si", "Si", "Si", "Si", "Fe", "Fe", "Fe", "Fe", "Fe", "Si", "Si", "Si", "Si", "Si", "Si", "Si", "Si", "Si", "Si", "Fe", "Fe", "Fe", "Fe", "Fe", "Si", "Si", "Si", "Si", "Si", "Si", "Si", "Si", "Si", "Si", "Fe", "Fe", "Fe", "Fe", "Fe", "Si", "Si", "Si", "Si", "Si", "Si", "Si", "Si", "Si", "Si"], "cartesian_positions_angstrom": [[-3.898, 7.795, -17.396], [-0.334, 0.648, -17.374], [1.454, 6.007, -17.393], [-6.591, 8.689, -17.37], [-1.208, 6.919, -17.346], [2.231, 3.861, -16.858], [-0.447, 4.759, -16.823], [-3.122, 5.635, -16.821], [-5.833, 6.543, -16.779], [-3.989, 11.896, -16.812], [-1.505, 1.619, -15.528], [-7.816, 9.603, -15.491], [-4.993, 8.704, -15.493], [-2.397, 7.856, -15.408], [0.274, 6.945, -15.411], [-4.309, 6.556, -15.111], [1.134, 4.802, -15.079], [-1.61, 5.637, -15.083], [3.672, 3.884, -15.059], [-6.965, 7.566, -14.947], [-4.349, 10.776, -14.611], [1.804, 2.697, -14.622], [-0.711, 3.581, -14.55], [-3.574, 4.554, -14.486], [-1.695, 9.882, -14.334], [2.51, 4.672, -12.763], [-6.577, 8.691, -12.553], [-3.992, 7.403, -12.59], [-1.884, 4.583, -12.493], [-1.663, 8.824, -12.02], [2.144, 2.276, -11.2], [2.119, 6.724, -10.589], [-2.259, 11.122, -10.479], [0.071, 2.261, -9.276], [-4.206, 6.709, -9.353], [-0.285, 6.694, -9.356], [-4.685, 11.153, -9.242], [0.01, 8.925, -7.887], [-4.462, 8.843, -7.828], [-0.002, -0.008, -7.798], [0.006, 4.582, -7.81], [-2.234, 8.936, -6.376], [-6.702, 8.936, -6.376], [2.234, 4.468, -6.376], [-2.234, 4.468, -6.376], [-2.234, 6.702, -4.653], [-6.702, 6.702, -4.653], [2.234, 2.234, -4.653], [2.234, 6.702, -4.653], [0.0, 6.702, -2.929], [-4.468, 6.702, -2.929], [-4.468, 11.169, -2.929], [0.0, 2.234, -2.929], [0.0, 8.936, -1.464], [-4.468, 8.936, -1.464], [0.0, 0.0, -1.464], [0.0, 4.468, -1.464], [-2.234, 8.936, 0.0], [-6.702, 8.936, 0.0], [2.234, 4.468, 0.0], [-2.234, 4.468, 0.0], [-2.234, 6.702, 1.724], [-6.702, 6.702, 1.724], [2.234, 2.234, 1.724], [2.234, 6.702, 1.724], [0.0, 6.702, 3.447], [-4.468, 6.702, 3.447], [-4.468, 11.169, 3.447], [0.0, 2.234, 3.447], [0.0, 8.936, 4.912], [-4.468, 8.936, 4.912], [0.0, 0.0, 4.912], [0.0, 4.468, 4.912], [-2.234, 8.936, 6.376], [-6.702, 8.936, 6.376], [2.234, 4.468, 6.376], [-2.234, 4.468, 6.376], [-2.3, 6.728, 8.105], [-6.757, 6.703, 8.134], [2.43, 2.229, 8.096], [2.186, 6.711, 8.111], [-0.054, 6.478, 9.788], [-4.528, 6.825, 9.852], [-4.439, 10.927, 9.968], [0.1, 2.155, 9.776], [-4.091, 4.405, 10.427], [4.142, 4.325, 10.918], [0.105, 3.293, 12.135], [-2.189, 4.633, 12.321], [2.172, 4.888, 12.611], [-2.482, 8.579, 12.679], [-6.805, 8.738, 12.873], [-0.05, 2.431, 14.411], [-2.724, 3.338, 14.469], [-6.304, 10.522, 14.569], [-0.825, 8.676, 14.602], [-3.682, 9.62, 14.657], [2.511, 5.682, 15.101], [-2.787, 7.577, 15.224], [-8.108, 9.306, 15.206], [-5.531, 8.42, 15.221], [-0.139, 6.609, 15.191], [-4.682, 6.287, 15.514], [3.374, 3.614, 15.477], [-2.093, 5.356, 15.576], [0.594, 4.42, 15.592], [-2.936, 11.623, 15.571], [-0.438, 1.355, 16.833], [1.38, 6.664, 16.873], [-1.282, 7.565, 16.923], [-3.97, 8.472, 16.938], [-6.658, 9.375, 16.937], [2.153, 4.508, 17.459], [-4.11, 12.556, 17.473], [-3.221, 6.311, 17.492], [-5.881, 7.2, 17.493], [-0.541, 5.411, 17.497], [-3.327, 10.423, 18.004], [-0.649, 9.524, 17.994], [-6.009, 11.319, 17.992], [0.234, 3.262, 17.973], [-2.447, 4.156, 17.98], [-4.364, 7.313, 19.276], [-1.685, 6.422, 19.267], [-7.047, 8.215, 19.259], [3.684, 4.641, 19.237], [1.008, 5.53, 19.245], [-1.81, 10.516, 19.829], [-3.597, 5.146, 19.83], [-4.485, 11.41, 19.825], [1.768, 3.365, 19.816], [-0.913, 4.251, 19.821], [-3.72, 9.255, 20.381], [-1.038, 8.361, 20.381], [-6.392, 10.149, 20.372], [-0.14, 2.107, 20.364], [-2.826, 2.998, 20.372], [-4.746, 6.162, 21.64], [-2.056, 5.265, 21.632], [-2.955, 11.519, 21.635], [3.294, 3.479, 21.622], [0.613, 4.379, 21.621], [-2.184, 9.371, 22.179], [0.499, 8.482, 22.196], [-4.866, 10.263, 22.187], [1.384, 2.222, 22.185], [-1.296, 3.111, 22.176], [-4.093, 8.096, 22.746], [-1.406, 7.202, 22.746], [-6.778, 8.996, 22.733], [-0.537, 0.956, 22.724], [1.248, 6.32, 22.739], [-0.672, 9.469, 24.027], [-2.442, 4.1, 24.02], [-3.333, 10.357, 24.023], [-6.013, 11.245, 24.012], [0.227, 3.222, 23.992]]}}], "notes_on_the_results": {"notes": ["in cells 1, 2 and 4 the two interfaces together are rich in the semiconductor's anions, as the search could choose among a face's endings and add atoms; a real contact with fewer to draw on could have another barrier", "at hole barriers under −0.02 eV the Fermi level is inside r²SCAN's own valence band, whose holes may hold the barrier up", "the search could add or remove atoms at the chemical potentials given, as if from a reservoir, and the interface energy includes what that gained; had the two crystals been their only source, with pure elements left over or the alloy's proportions shifted, the same cells would give 2.08 J/m², or less if those elements reacted in turn", "along (001) this ordered alloy is a stack of pure planes, and the search tried only three of each face's four endings, so which parent compound's layer meets the contact, and a surplus of up to a plane, may come from that limit or from only a slight preference"]}, "run_times": ["structure search with the learned potential PET-MAD, 4 runs (80 to 216 atoms): 417 to 1,355 s each on 16 vCPUs (AMD EPYC, Intel Xeon).", "r²SCAN relaxation in our DFT code (216 atoms): 158 s on 60 vCPUs (Intel Xeon).", "r²SCAN single point in our DFT code (216 atoms): 1,241 s on 60 vCPUs (AMD EPYC).", "r²SCAN relaxation in our DFT code, 3 runs (80 to 189 atoms): 50 to 529 s each on 16 vCPUs (AMD EPYC).", "r²SCAN single point in our DFT code (189 atoms): 313 s on 60 vCPUs (AMD EPYC).", "r²SCAN single point in our DFT code, 2 runs (80 to 157 atoms): 110 to 235 s each on 16 vCPUs (Intel Xeon)."]}